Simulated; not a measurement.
{"fragment": "Ni(CO)4", "formula": "NiC4O4", "covered_by": "CH3CH(CH2)CH3*, 2 in the cell, or 2.1 a nm²", "abbreviations": {"CH3CH(CH2)CH3": "isobutyl, C4H9"}, "face": "NiAl(110)", "about": "Part of a network of reactions for the thermal atomic layer deposition of NiAl on itself. The slab was cut from the crystal at rev-vdW-DF2's lattice (a = 2.881 Å), and is 6.2 Å thick, with its lowest 50% of atoms held and Al and Ni outermost. In rev-vdW-DF2 it had the lowest surface energy of 8 endings of 5 low-index faces that aren't polar, each in its smallest cell, at chemical potentials midway between those of the film's equilibria with its two neighbouring solids. In rev-vdW-DF2's tests of this slab with Cl, CO and an adatom, a finer k-mesh than the energies' moved an energy of adsorption by up to 0.02 eV (1.2%), a wider cell (where the site was the same) by 0.01 eV (1.1%), and more held layers by 0.04 eV (2.9%), where the percentages are of those energies' mean size.", "method": "Plane-wave PAW DFT in our DFT code. rev-vdW-DF2 made the structures and vibrations, from starts that learned potentials proposed, and r²SCAN+rVV10, optB88-vdW and RPBE are single points on those structures. optB88-vdW is close kin to rev-vdW-DF2, so their agreement shows little. RPBE has no dispersion, so it binds large fragments too weakly, to the slab and to each other. A star marks what is adsorbed. Energies are electronic, with no zero-point energy unless they say so. PET-MAD ran with D3 dispersion. The slab is Al32Ni32, with its lowest 32 atoms held, in a cell of 0.94 nm² by 27.5 Å, with a dipole correction. Its k-mesh is 2×2 shifted for structures and 3×3 for energies, which are extrapolated from a Gaussian smearing of 0.2 eV. Each energy had a search for lower electronic states. rev-vdW-DF2's also tested for a magnet, and the other methods have spin only where it found one. In a bond or a structure the slab's atoms are marked (s) and the layer's (l), and z is from the slab's highest atom under the layer alone. Atoms count as bonded within 1.22 times the sum of their covalent radii plus 0.1 Å, and hollows of different stacking aren't told apart. Wavenumbers are with the slab held still, so by the reduced mass the stretch of a bond to one of its atoms is too low, by up to about half where that atom is much the lighter. The layer is held still too, so the stretch of a heavy atom's bond to one of its light atoms can be several times too low. The layer's copies are spectators, and whatever the equation names is added to them. Every structure has that same count, which stay whole on the slab but are arranged anew, and its energy is taken against the layer alone, as its own search arranged it, which needn't be the lowest way. What is added can squeeze the spectators into the rest of a small cell, which can cost more than on a wide face at this coverage. Only a metal atom that is added, bare or in a complex, may bond to spectators, and not if one of its ligands is their like. Any other bond to one counts as another species, and so as another step. Whether such a layer would form, or last at a process's temperature, isn't tested here.", "the_layer_alone_in_rev-vdW-DF2": {"copies_by_their_bonds": {"C to 1 Al": 2}}, "known_errors": ["Against 9 binding energies of H, O and small molecules on Ru, Rh and Ir, derived from measurements, the mean absolute error was 0.33 eV (29% of the mean size) in rev-vdW-DF2, 0.49 (43%) in r²SCAN+rVV10, 0.33 (29%) in optB88-vdW and 0.29 (25%) in RPBE. In rev-vdW-DF2, all of them were too strong. RPBE's error is mostly that of NH₃ and two alkanes, which it binds too weakly or not at all. In rev-vdW-DF2, 7 differences between them of over 0.2 eV (0.61 on average) were 25% off, and 100% had the right sign. So rev-vdW-DF2 missed our pass mark (0.2 eV and 25%, with differences under 50% off and 85% right in sign). Trends between faces are barely tested. No measured case had a halogen, a precursor or a large ligand, or was on Mo or a compound.", "In all 26 whole reactions that were checked against tabulated enthalpies (of metal halides, carbonyls and RuO₄), all four methods put the way from the gaseous precursor to the film too far uphill, by a mean 1.6 to 1.9 eV a molecule (47% to 57% of the mean size). Their spread doesn't show this error, and how it's shared among the steps is unknown.", "That check is of clean faces. Among spectators only two values were checked, water's binding among O on Ru and CO's barrier to burning among O on Rh (with 0.44 of a layer, against the measured 0.5), and the mean absolute error was 0.18 eV (20% of the mean size) in rev-vdW-DF2, 0.33 (37%) in r²SCAN+rVV10, 0.18 (21%) in optB88-vdW and 0.27 (30%) in RPBE. These are too few for a pass.", "A lower arrangement may exist. A fragment that is no step's reactant has seldom had such a start.", "Of 161 random states and tops on covered faces, a search twice as long from another seed found one lower by over 0.1 eV for 29 (18%), by 1.12 eV at most, and only a higher one for 25. It found one for 1 of the 2 that had none.", "In 14 random cases with no spin in the narrower cells, VASP's r²SCAN+rVV10 gave the saddles' heights over their two ends within 0.008 eV of this program's on average (1.0% of their mean size), and 0.04 eV at worst."], "search": "The learned potential PET-MAD relaxed 56 starts, and then 48 changes to the lowest. The starts brought the free molecule down onto the layer or into a hole in it, or took its poses from the clean face, so a lower form may lie behind a barrier. One more had DFT's state on the clean face, held while the spectators settled. Some were set aside, as it broke up (3 starts). Another learned potential relaxed the lowest again. DFT relaxed 6 of the proposed structures.", "reaction": "Ni(CO)4(g) → Ni(CO)4*", "its_energy_eV": {"covered": {"rev-vdW-DF2": -1.57, "r²SCAN+rVV10": -2.11, "optB88-vdW": -1.53, "RPBE": 0.58, "range": "2.69 eV, 186% of their mean size (0.58 eV without RPBE)", "signs": "differ, but only by RPBE's"}, "clean": {"rev-vdW-DF2": -1.73, "r²SCAN+rVV10": -2.12, "optB88-vdW": -1.66, "RPBE": -0.4}}, "rise_from_the_clean_face_eV": {"rev-vdW-DF2": 0.16, "r²SCAN+rVV10": 0.01, "optB88-vdW": 0.14, "RPBE": 0.98, "range": "0.97 eV, 301% of their mean size (0.15 eV without RPBE)", "signs": "too near zero to tell"}, "entrance": "PET-MAD pressed the molecule through the layer onto the slab and lifted it off in several ways, and DFT relaxed only the highest point of the lowest one or two, with the height of its centre held and springs that keep its bonds from stretching far, which can raise it. A point whose layer then moved by over 0.8 Å is passed over, so the easiest way in may be lower. It lay 6.8 Å from the slab, and at -0.12 eV against the free molecule in rev-vdW-DF2. So no clear barrier over the gas was seen, but the potential may hide one further in. The layer moved by up to 0.4 Å in that relaxation, so a point further in may lie higher.", "in_rev-vdW-DF2": {"bonded": "Ni to 2 Al and 2 Ni; C to 1 Ni (×2)", "bonded_on_the_clean_face": "Ni to 2 Al and 2 Ni; C to 1 Ni (×2)", "bonds_to_the_slab_Å": {"Ni1–Ni(s)": [2.52, 2.54], "Ni1–Al(s)": [2.67, 2.77], "C2–Ni(s)": [1.79], "C6–Ni(s)": [1.8]}, "own_bonds_Å": {"Ni1–C2": 2.12, "C2–O3": 1.18, "Ni1–C4": 1.81, "C4–O5": 1.15, "Ni1–C6": 2.09, "C6–O7": 1.18, "Ni1–C8": 1.81, "C8–O9": 1.15}, "bader_charge_e": -0.98, "bader_charges_e": {"Ni1": 0.2, "C2": 0.71, "O3": -1.13, "C4": 0.93, "O5": -1.11, "C6": 0.72, "O7": -1.12, "C8": 0.93, "O9": -1.1}, "work_function_eV": {"the_layer_alone": 4.45, "with_it": 4.55}, "wavenumbers_cm-1": "51 59 81 88 98 101 135 141 145 188 212 277 296 350 369 399 407 419 427 440 444 481 484 1805 1812 1997 2023", "to_the_nearest_spectators_Å": ["O3–H(l) 2.28", "C4–H(l) 2.44"], "structure_Å": "Ni1 0.00 0.00 1.63; C2 1.21 1.73 1.51; O3 1.53 2.28 2.50; C4 1.05 -0.93 2.77; O5 1.54 -1.54 3.61; C6 -1.29 -1.64 1.53; O7 -1.76 -2.11 2.50; C8 -1.12 1.00 2.64; O9 -1.65 1.65 3.42; Al(s) 1.64 -1.20 -0.25; Al(s) -1.53 1.13 -0.25; Ni(s) -0.94 -1.43 -0.22; Ni(s) 1.04 1.38 -0.24; H(l) 2.70 4.02 1.61; H(l) 3.11 0.28 2.31"}, "doubts": ["Some of these results are doubtful; see the notes after them."], "notes_on_the_results": {"doubts": ["In rev-vdW-DF2 4 of 6 starts of Ni(CO)4* didn't stay as they were. The lowest of those became Ni(CO)3* + CO*, 0.43 eV below the given state, which may be short-lived."]}, "run_times": ["a search for a fragment's layers with the learned potential PET-MAD (168 atoms): 4,151 s on 16 vCPUs (AMD EPYC).", "anneals by molecular dynamics, and relaxations with a learned potential, and not DFT (90 atoms): 114 s on one shared H100.", "relaxations with a learned potential, and not DFT, 2 runs (90 to 99 atoms): 1 to 2 s each on one shared H100.", "rev-vdW-DF2 relaxation of a slab in our DFT code, 11 runs (90 to 99 atoms): 91 to 429 s each on 16 vCPUs (AMD EPYC, Intel Xeon).", "rev-vdW-DF2 single point on a slab in our DFT code, with a search for lower electronic states, 7 runs (90 to 99 atoms): 24 to 568 s each on 16 vCPUs (AMD EPYC, Intel Xeon).", "a search for a fragment's poses with the learned potential PET-MAD (73 atoms): 738 s on 16 vCPUs (AMD EPYC).", "a search for a fragment's poses among spectators with the learned potential PET-MAD (99 atoms): 850 s on 16 vCPUs (Intel Xeon).", "a search for spectators' places around a held fragment with the learned potential PET-MAD (99 atoms): 140 s on 16 vCPUs (AMD EPYC).", "r²SCAN+rVV10 single point on a slab in our DFT code, with a search for lower electronic states, 4 runs (90 to 99 atoms): 171 to 496 s each on 16 vCPUs (AMD EPYC, Intel Xeon).", "optB88-vdW single point on a slab in our DFT code, with a search for lower electronic states, 4 runs (90 to 99 atoms): 50 to 99 s each on 16 vCPUs (AMD EPYC, Intel Xeon).", "RPBE single point on a slab in our DFT code, with a search for lower electronic states, 4 runs (90 to 99 atoms): 35 to 87 s each on 16 vCPUs (AMD EPYC, Intel Xeon).", "rev-vdW-DF2 force constants of an adsorbate by finite differences in our DFT code, 2 runs (99 atoms): 279 to 723 s each on 16 vCPUs (AMD EPYC, Intel Xeon).", "rev-vdW-DF2 relaxation with a molecule's height held in our DFT code, with the learned potential PET-MAD choosing the steps, 2 runs (99 atoms): 172 to 191 s each on 16 vCPUs (Intel Xeon)."]}